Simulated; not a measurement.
{"formula": "Ru3Ir5", "space_group": "Cmmm", "property": "plasma frequency and Fermi velocity", "method": {"name": "r²SCAN", "program": "The DFT code and BoltzTraP2 26.3.1", "known_error": "In our tests on 28 metals, its plasma frequencies missed the measured ones by 13% in the median and were mostly too high, most of all in the magnets Fe and FeSn, at 1.7 and 2.6 times the measured."}, "notes": ["BoltzTraP2 interpolated the bands from 15552 irreducible k-points. The sums over the Fermi surface are at 300 K, without spin–orbit coupling. The plasma frequency is Drude's, unscreened. All electrons are taken to have one mean free path λ, which isn't calculated. Correlations that make electrons heavier are left out."], "values": {"plasma_frequency_eV": 9.23, "rms_fermi_velocity_1e5_m_per_s": 7.2, "resistivity_times_mean_free_path_1e-16_ohm_m2": 4.37, "lowest_plasma_frequency_eV": 9.11, "highest_plasma_frequency_eV": 9.38, "resistivity_times_mean_free_path_along_best_axis_1e-16_ohm_m2": 4.25, "resistivity_times_mean_free_path_along_worst_axis_1e-16_ohm_m2": 4.47}, "structure": {"cell": {"a": 7.636, "b": 7.65, "c": 3.816}, "sites": [["Ru", "2a", 0, 0, 0], ["Ru", "4h", 0.2483, 0, 0.5], ["Ir", "2b", 0.5, 0, 0], ["Ir", "4e", 0.25, 0.25, 0], ["Ir", "4j", 0, 0.2486, 0.5]], "relaxed_in": "r²SCAN", "starting_structure": "a calculated one from the Alexandria database"}, "ground_state": {"method": "r²SCAN", "program": "dft", "energy_above_hull_meV_per_atom": 11, "magnetic_order": "none"}, "notes_on_the_results": {"notes": ["The plasma frequency is 9.38 eV along a, 9.20 along b and 9.11 along c, with a root mean square of 9.23. On their own k-mesh, these sums have 0.88 states per eV and atom at the Fermi level.", "The resistivity times λ is 4.25 × 10⁻¹⁶ Ω m² along a, 4.39 along b and 4.47 along c, with a harmonic mean of 4.37."]}, "run_times": {"this_property": ["r²SCAN single point with band energies (8 atoms, 384 k-points, bands at 124 k-points): 23 s on 4 vCPUs (Intel Xeon).", "r²SCAN single point with band energies, 28 runs (8 atoms, 384 k-points): from 11 s (bands at 283 k-points) to 32 s (bands at 1,110 k-points) on 16 vCPUs, summing to 7.8 min.", "BoltzTraP2, band interpolation and Boltzmann transport, 4 runs (8 atoms, 12 bands): from 12 s (124 irreducible k-points) to 44 s (1,969 irreducible k-points) on 4 vCPUs (AMD EPYC), summing to 94 s.", "BoltzTraP2, band interpolation and Boltzmann transport, 2 runs (8 atoms, 12 bands): 2.0 min (5,381 irreducible k-points) and 17 min (15,552 irreducible k-points) on 32 vCPUs (Intel Xeon).", "Together these used 12 vCPU-hours."]}}